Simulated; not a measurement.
{"formula": "K3Ce3HfSe8", "space_group": "R-3m", "property": "relaxed structure and formation energy", "method": {"name": "r²SCAN+rVV10", "program": "dft"}, "notes": ["A learned potential took the relaxation's first steps, and DFT finished it. No distortion of lower symmetry was looked for, except any that an order of spins or orbitals brings, so the crystal may be unstable against one.", "The values with spin–orbit coupling rest on a further run, with no atom moved and the spins started along c. All the others leave it out.", "The hull is built from a list of measured and predicted phases of these elements, in the same method. Most of those were relaxed by a learned potential and then loosely by DFT, which in a few left the potential's cell as it was.", "In our tests the cohesive energies of 22 transition metals missed by 0.4 eV per atom on average, and a compound carries its elements' errors in proportion.", "A label such as Se1 counts that element's sites, in the structure's order.", "The formation energy is relative to bcc K, fcc Ce, hcp Hf and trigonal Se.", "Our list of phases has no other structure of this formula, so none was compared.", "r²SCAN leaves the 4f electron of trivalent Ce at the Fermi level, which can make an insulator a metal. A partly filled 4f shell has several states in r²SCAN, and a calculation can end in one that is up to 0.1 eV per atom above the lowest.", "Beside the open 4f shell of trivalent Ce, Eu or Yb, the gap in r²SCAN+rVV10 usually opens at the 4f levels, and was 4 to 8 times too narrow in our tests on five oxides.", "r²SCAN+rVV10 can choose the wrong magnetic order, or give one to a crystal that really has none.", "The moment on Ce is the spin alone, without the orbital moment, which opposes the spin and is usually larger."], "caution": "Some of these results are doubtful; see the notes after them.", "values": {"formation_energy_eV_per_atom": -1.906, "energy_above_hull_meV_per_atom": 25, "cohesive_energy_eV_per_atom": 4.85, "band_gap_eV": 0.64, "gap_is_direct": true, "least_direct_gap_eV": 0.64, "density_g_per_cm3": 4.68, "volume_Å3_per_atom": 31.86, "magnetic_order": "ferromagnetic", "kind_of_order_is_decided_in_this_method": false, "net_moment_μB_per_formula_unit": 3.0, "formation_energy_with_spin_orbit_eV_per_atom": -1.904, "band_gap_with_spin_orbit_eV": 0.59, "dimensions_of_bonding": 3, "is_polar": false, "nearest_neighbours_Å": {"Hf–Se": 2.72, "Ce–Se": 2.96, "K–Se": 3.28}, "neighbours": {"K": "6 Se (2 at 3.28 and 4 at 3.29 Å) [KSe₆ octahedron, angles 72 to 108°]", "Ce": "6 Se (2 at 2.96 and 4 at 2.98 Å) [CeSe₆ octahedron, angles 79 to 101°]", "Hf": "6 Se at 2.72 Å [HfSe₆ octahedron]", "Se1": "3 Ce at 2.96 Å and 3 K at 3.28 Å", "Se2": "1 Hf at 2.72 Å, 2 Ce at 2.98 Å and 2 K at 3.29 Å"}, "lowest_mixture_of_other_formulas": [{"formula": "KCeSe2", "space_group": "R-3m", "share_of_atoms": 0.8, "formation_energy_eV_per_atom": -2.028, "structure_is_by_analogy": true}, {"formula": "HfSe2", "space_group": "P-3m1", "share_of_atoms": 0.2, "formation_energy_eV_per_atom": -1.545, "structure_is_from": "the Materials Project"}], "energy_above_that_mixture_meV_per_atom": 25}, "structure": {"cell": {"a": 8.49, "c": 22.971}, "sites": [["K", "9d", 0.5, 0, 0.5], ["Ce", "9e", 0.5, 0, 0], ["Hf", "3a", 0, 0, 0], ["Se", "6c", 0, 0, 0.2615], ["Se", "18h", 0.1526, 0.8474, 0.0666]], "relaxed_in": "r²SCAN+rVV10", "before_relaxation": {"source": "a calculated one from the Alexandria database", "space_group": "R-3m", "cell": {"a": 8.494, "c": 23.464}, "sites": [["K", "9d", 0.5, 0, 0.5], ["Ce", "9e", 0.5, 0, 0], ["Hf", "3a", 0, 0, 0], ["Se", "6c", 0, 0, 0.2626], ["Se", "18h", 0.1535, 0.8465, 0.0655]]}}, "notes_on_the_results": {"notes": ["Another state ties with parallel spins, which are shown by convention.", "Through its 6 Se, Ce shares edges with 4 Ce and 2 Hf. Through its 6 Se, Hf shares edges with 6 Ce. That count leaves out K.", "The magnetic order is undecided, since the lowest states are too close to rank with confidence.", "The gap depends on the order: in r²SCAN+rVV10 and on the same k-points, another state, with opposed spins and no net moment, has a gap that is 0.07 eV wider.", "The magnetic order is in doubt, since the runs that ranked the orders may have filled the orbitals differently.", "The band gap is direct, at Γ. Both edges of the gap belong to the majority spin. The valence bands are as high at the zone-boundary point k = (0, 0.5, 1), to within 0.01 eV. Here k is in the reciprocal axes of the conventional cell."], "on_the_method": {"known_error": "On compounds with a large volume per atom in our tests, it missed measured formation enthalpies by 0.06 eV per atom and volumes by 1.7% on average. Its competing phases and elements may have used any of our builds. Put on one zero, their energies agreed within 0.13 meV per atom in nine of ten, but about one magnetic run in fifty ended in another state."}}, "run_times": {"relaxation_and_ground_state": ["The learned potential PET-MAD, first guess at the structure, which DFT may not use (15 atoms): 10 s on 4 vCPUs (AMD EPYC).", "r²SCAN+rVV10 single point, 3 runs (15 atoms, spin-polarised): from 2.0 min (3×3×3 k-mesh, light settings) to 22 min (25 k-points) on 4 vCPUs (Intel Xeon), summing to 27 min.", "r²SCAN+rVV10 single point, 10 runs (spin-polarised): from 80 s (15 atoms, 3×3×3 k-mesh, light settings) to 27 min (30 atoms, 16 k-points, light settings) on 16 vCPUs (Intel Xeon), summing to 95 min.", "r²SCAN+rVV10 single point (30 atoms, 48 k-points, spin-polarised): 40 min on 32 vCPUs (Intel Xeon).", "r²SCAN+rVV10 relaxation, with its SCF unconverged (15 atoms, 50 k-points, spin-polarised): 3.0 min on 16 vCPUs (Intel Xeon).", "r²SCAN+rVV10 relaxation (15 atoms, 50 k-points, spin-polarised, 5 steps): 21 min on 16 vCPUs (Intel Xeon).", "r²SCAN+rVV10 single point (15 atoms, 3×3×3 k-mesh, light settings): 16 s on 4 vCPUs (Intel Xeon).", "r²SCAN+rVV10 single point with band energies, 3 runs (15 atoms, spin-polarised): from 4.5 min (3×3×3 k-mesh, bands at 10 k-points) to 13 min (108 k-points, bands at 18 k-points) on 16 vCPUs (Intel Xeon), summing to 24 min.", "r²SCAN+rVV10+SOC single point with band energies (15 atoms, 3×3×3 k-mesh, bands at 10 k-points): 25 min on 16 vCPUs (Intel Xeon).", "Together these used 68 vCPU-hours."]}}